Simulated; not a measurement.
{"material": "amorphous Sn₆₁Ge₂₅In₁₄ oxide", "nominal_atomic_percent": {"Ge": 8.53, "In": 4.78, "O": 65.87, "Sn": 20.82}, "how_its_cells_were_made": "The learned potential PET-MAD-S 1.6 cooled 6 melts of about 101 atoms (starting temperature 3400 to 3700 K) at 74 to 82 K/ps, with its pressure corrected to DFT's, to 45% of their starting temperature, and then to 300 K in a few ps. VASP, in r²SCAN+rVV10 without spin, then relaxed each glass's atoms and volume at 0 K. Springs kept the hot anions from pairing. So fast a quench leaves more disorder than a real glass has, and the composition may really crystallise or unmix.", "cell": "Number 6 of 6. One cell's values scatter about the glass's.", "atoms_in_the_cell": {"Ge": 9, "In": 4, "O": 66, "Sn": 21}, "structure": {"method": "A learned potential's quench, last relaxed in r²SCAN+rVV10 by our DFT code.", "cubic_cell_side_angstrom": 10.792, "positions_angstrom": {"Ge": [[4.36, 2.59, 7.84], [2.1, 2.77, 2.01], [0.74, 7.2, 10.1], [4.68, 4.05, 10.36], [1.85, 10.34, 8.82], [9.4, 1.37, 8.82], [9.58, 4.86, 10.45], [8.11, 2.95, 5.36], [8.97, 8.4, 4.97]], "In": [[7.54, 0.02, 3.77], [2.98, 5.76, 1.8], [1.38, 2.98, 9.73], [0.08, 0.48, 3.97]], "O": [[9.37, 10.07, 4.88], [3.73, 5.18, 5.87], [1.5, 9.75, 4.58], [9.46, 8.19, 1.85], [9.01, 10.74, 7.76], [6.8, 9.64, 6.67], [2.46, 7.21, 0.41], [10.06, 7.07, 8.86], [4.02, 7.12, 7.59], [3.54, 2.86, 9.42], [7.69, 4.46, 6.16], [5.8, 7.09, 5.23], [0.27, 10.47, 1.91], [0.6, 9.58, 7.91], [5.97, 2.95, 10.08], [7.72, 3.06, 1.21], [0.59, 2.39, 2.77], [8.39, 8.92, 10.03], [5.14, 1.14, 7.34], [6.8, 0.3, 9.56], [2.97, 0.1, 7.68], [0.14, 2.1, 8.27], [10.24, 3.31, 0.25], [9.12, 1.15, 2.99], [1.49, 4.05, 4.99], [7.63, 8.54, 3.86], [9.19, 4.53, 8.81], [1.49, 0.72, 10.12], [2.82, 1.23, 1.6], [5.43, 8.52, 9.14], [2.92, 9.43, 9.97], [1.48, 6.67, 3.07], [3.09, 3.83, 2.98], [9.51, 0.8, 10.44], [10.09, 4.88, 2.81], [4.11, 5.52, 9.69], [1.89, 7.1, 8.75], [7.61, 10.52, 1.35], [5.1, 0.04, 0.68], [6.94, 5.94, 2.93], [0.26, 5.76, 0.13], [3.06, 2.56, 6.63], [1.49, 4.32, 7.95], [3.1, 9.5, 2.39], [10.33, 5.13, 6.27], [7.22, 1.42, 5.48], [6.85, 6.49, 7.51], [5.39, 3.96, 7.65], [8.08, 2.26, 8.11], [5.91, 7.96, 1.18], [3.67, 1.3, 4.32], [1.57, 6.98, 5.64], [9.62, 6.95, 4.23], [9.05, 7.87, 6.65], [5.75, 1.93, 2.38], [5.45, 3.94, 4.5], [1.13, 1.3, 5.6], [5.63, 9.92, 3.55], [4.89, 4.62, 1.27], [2.19, 3.87, 0.65], [4.03, 7.01, 3.22], [9.76, 2.5, 5.49], [3.84, 9.11, 5.57], [0.39, 8.9, 10.58], [8.01, 3.48, 3.68], [8.32, 5.61, 0.57]], "Sn": [[1.93, 10.14, 0.87], [6.63, 1.47, 0.46], [5.88, 7.78, 3.19], [9.49, 2.96, 2.21], [3.77, 7.5, 9.65], [2.38, 5.96, 7.15], [6.43, 9.38, 10.68], [3.5, 3.39, 4.87], [2.58, 8.13, 4.12], [2.76, 0.11, 5.74], [8.8, 5.84, 7.4], [9.56, 8.93, 8.35], [7.01, 0.65, 7.49], [6.32, 3.94, 2.62], [0.56, 3.1, 6.51], [9.48, 9.85, 0.78], [4.41, 0.35, 2.59], [8.82, 6.45, 2.31], [0.39, 5.67, 4.46], [5.44, 8.28, 6.85], [5.79, 5.26, 6.19]]}}, "density": {"method": "The volume that VASP's r²SCAN+rVV10 gave after the learned potential's quench.", "known_error": "It was 4% from the measured density (root mean square) in 45 oxide glasses and dense films.", "g_per_cm3": 6.16}, "thermal_conductivity": {"method": "Calculated by the harmonic theory of Allen and Feldman, in r²SCAN+rVV10 without spin, by our plane-wave PAW DFT code. That relaxed the cell's atoms again at its volume, to 0.003 eV/Å, and found its force constants by perturbation theory, at 500 eV and Γ. They were interpolated to 4×4×4 wavevectors, with the long-ranged forces of the Born charges. A mode's diffusivity sums its couplings to the others by the heat flux, and we gave that sum's delta function a Gaussian's standard deviation of 1.1 meV, which is four spacings of the lower half of the modes. The modes have Bose–Einstein statistics, and the structure is frozen at every temperature. Anharmonicity, the long free paths of sound waves, any electrons' heat and a film's interfaces are left out.", "known_error": "It usually reads low, and it failed its check on films. For about 55 bulk oxide glasses at room temperature, it gave a median 0.8 of the measured value, and 0.65 to 1.1 for eight in ten. About a quarter of those were measured as diffusivities, which we multiplied by our own heat capacities. For 19 oxide and nitride films the median was 0.8 too, but that range was 0.5 to 1.6, and it predicted the changes between one laboratory's films no better than assuming none. In–Zn and In–Ga–Zn oxides read 0.45 to 0.75, and no oxide of Hf or Zr could be checked. Other temperatures are nearly unchecked, and the cold values can be much lower still, as Si₃N₄'s was at 100 K.", "at_300_k_w_per_m_k": 0.791, "along_x_y_and_z_at_300_k_w_per_m_k": [0.781, 0.808, 0.782], "by_temperature_w_per_m_k": {"100 K": 0.448, "150 K": 0.588, "200 K": 0.682, "250 K": 0.746, "300 K": 0.791, "400 K": 0.845, "500 K": 0.876, "600 K": 0.894}}, "dielectric_response": {"method": "Perturbation theory in r²SCAN+rVV10 by our DFT code, on a shifted 2×2×2 mesh, with the ions' part from the harmonic modes at Γ. One soft mode can dominate that part in a cell.", "known_error": "These weren't themselves checked against measurements. In 356 oxide cells both constants were a median 2% above those of a method in VASP, whose static constant erred by about 25% against measured oxides. That one was 1.6 to 1.8 times too high for five of nine films with much La or Zr, and only 0.4 to 0.6 of the four highest measured constants, those of Nb₂O₅, SrTa₂O₆, LaLuO₃ and a bismuth borate.", "electronic_dielectric_constant": 4.1, "static_dielectric_constant": 16.9, "mean_born_charges_e": {"Ge": 3.5, "In": 3.56, "O": -2.02, "Sn": 4.16}}, "run_times": ["r²SCAN+rVV10 relaxation, perturbation theory with a field and Allen–Feldman sums in our DFT code (100 atoms): 667 s on 16 vCPUs (AMD EPYC)."]}